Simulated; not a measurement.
{"formula": "Mg4NiPtIn2", "space_group": "P-6m2", "property": "orbital make-up of the electronic states", "method": {"name": "r²SCAN, with Löwdin's projections of the states", "program": "our DFT code", "known_error": "In our tests on 61 crystals, our DFT code and VASP agreed within 0.05 eV on a centre and 1 point on a share nine times in ten, but another choice of orbitals often changes a share by 10 to 60% of itself, and typically moves a centre by 0.1 eV, or by 0.3 for an early metal's d and 0.7 for a metal's p."}, "notes": ["Our DFT code projects the states on free atoms' orbitals, made orthogonal by Löwdin's method, and our own script averages over energy, so counts and shares are approximate.", "A shell's centre is the mean energy of the middle 80% of its filled states, over all its element's atoms, and its marks are the means around their 10% and 90% points. Its count includes its share of the bonds, so a formally empty shell has one too.", "Energies are from the Fermi level, and states are counted down to −12 eV, or −17 for In 5s and In 5p. A shell may have gaps between its marks, so its centre is a mean and needn't be a level. Weight in a distant band can pull a mark far out, and the centre too.", "Densities of states are of both spins, and are converged to about 5%, except beside narrow peaks and in dips. Those at the Fermi level are averaged over about 0.1 eV, so beside a steep edge they take in its tail.", "The rest of the states lies in shells that aren't named, such as most elements' outer s, or in no orbital, as between the atoms. Most metals' empty p shells aren't projected on, so their neighbours' counts and shares take in part of that weight.", "These states are calculated without spin–orbit coupling, which would split In 5p and Pt 5d."], "values": {"filled_shells": {"Ni 3d": {"electrons_per_atom": 9.0, "centre_eV": -1.46, "lower_mark_eV": -2.2, "upper_mark_eV": -0.8}, "Pt 5d": {"electrons_per_atom": 9.2, "centre_eV": -3.55, "lower_mark_eV": -4.6, "upper_mark_eV": -2.3}, "In 5s": {"electrons_per_atom": 1.5, "centre_eV": -5.85, "lower_mark_eV": -8.0, "upper_mark_eV": -1.9}, "In 5p": {"electrons_per_atom": 3.0, "centre_eV": -2.77, "lower_mark_eV": -5.6, "upper_mark_eV": -0.4}}, "states_at_the_fermi_level_per_eV_per_atom": 0.35, "mean_states_per_eV_per_atom_in_ranges_from_the_fermi_level": {"−1.5 to 0 eV": 0.8, "−0.3 to 0 eV": 0.45, "0 to 0.3 eV": 0.28, "0 to 1.5 eV": 0.22}, "shares_at_the_fermi_level_percent": {"In 5p": 44, "Ni 3d": 15, "Pt 5d": 5, "In 5s": 4, "the rest": 32}, "states_at_the_fermi_level_per_eV_per_atom_of_its_element": {"Ni 3d": 0.43, "Pt 5d": 0.15, "In 5s": 0.051, "In 5p": 0.62}}, "structure": {"cell": {"a": 4.571, "c": 8.419}, "sites": [["Mg", "2g", 0, 0, 0.325], ["Mg", "2h", "1/3", "2/3", 0.171], ["Ni", "1a", 0, 0, 0], ["Pt", "1d", "1/3", "2/3", 0.5], ["In", "1e", "2/3", "1/3", 0], ["In", "1f", "2/3", "1/3", 0.5]], "relaxed_in": "r²SCAN", "starting_structure": "a calculated one from the Open Quantum Materials Database"}, "ground_state": {"method": "r²SCAN", "program": "our DFT code", "energy_above_hull_meV_per_atom": 27, "magnetic_order": "none"}, "notes_on_the_results": {"notes": ["Within 1.5 eV of the Fermi level the density of states, per eV and atom and averaged over about 0.1 eV, is highest (1.93) at −1.35 eV. It stays above half of that from −1.68 to −1.18 eV, which reaches beyond those 1.5 eV. Within 1.5 eV of the Fermi level it is lowest (0.16) at +0.75 eV."]}, "run_times": {"this_property": ["Our DFT code, r²SCAN single point with density of states (8 atoms, 405 k-points, 2,312-point k-mesh for the density of states): 61 s on 4 vCPUs (AMD EPYC)."]}}